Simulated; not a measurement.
{"formula": "Tl3YSn2Se6", "space_group": "C2/m", "property": "electric field gradients and quadrupole couplings", "method": {"name": "r²SCAN+rVV10", "program": "dft", "known_error": "In our tests on 74 crystals, 83 quadrupole couplings of various elements lay typically 10% from the measured ones, and within 25% four times in five, though small ones can be far off."}, "notes": ["The gradients are for atoms at rest. Vzz is the tensor's principal value of largest size. A site's number counts its element's sites in the structure's order.", "Spin–orbit coupling is left out, which can move the gradients at and beside Tl and Sn. In our tests it moved some heavy elements' by next to nothing, and Bi's in Bi₂Se₃ by over half.", "We haven't compared a gradient at Tl1 and Tl2 with measurement, so the known error doesn't cover it."], "structure": {"cell": {"a": 7.084, "b": 12.354, "c": 8.016, "beta": 107.32}, "sites": [["Tl", "2a", 0, 0, 0], ["Tl", "4g", 0, 0.3345, 0], ["Y", "2d", 0, 0.5, 0.5], ["Sn", "4h", 0, 0.1671, 0.5], ["Se", "4i", 0.2319, 0, 0.7047], ["Se", "8j", 0.2385, 0.3329, 0.7094]], "relaxed_in": "r²SCAN+rVV10", "starting_structure": "a calculated one from the Alexandria database"}, "values": {"sites": {"Tl1": {"Vzz_1e21_V_per_m2": -8.38, "asymmetry": 0.62}, "Tl2": {"Vzz_1e21_V_per_m2": -8.7, "asymmetry": 0.19}, "Y": {"Vzz_1e21_V_per_m2": 1.57, "asymmetry": 0.69}, "Sn": {"Vzz_1e21_V_per_m2": 0.2, "asymmetry": 0.24}, "Se1": {"Vzz_1e21_V_per_m2": -16.3, "asymmetry": 0.02, "Vzz_axis": "towards a neighbouring Y"}, "Se2": {"Vzz_1e21_V_per_m2": -15.9, "asymmetry": 0.35, "Vzz_axis": "towards a neighbouring Y"}}}, "ground_state": {"method": "r²SCAN+rVV10", "program": "dft", "energy_above_hull_meV_per_atom": 40, "magnetic_order": "none"}, "notes_on_the_results": {"notes": ["By Löwdin's projections, Se1's p orbital along the axis of Vzz holds 1.65 electrons, and the two across it 1.46 each on average; Se2's p orbital along the axis of Vzz holds 1.64 electrons, and the two across it 1.45 each on average. These counts move charge from anions to cations, so they compare only between sites with like neighbours, and to about 0.03 electron. In our tests an imbalance of under 0.2 electron followed the gradient poorly.", "At Tl1, Tl2, Y and Sn, a coarser mesh of k-points may change the gradient by up to a quarter, or by 0.04 × 10²¹ V/m² where it is small."]}, "run_times": {"this_property": ["r²SCAN+rVV10 single point with electric field gradients, 2 runs (12 atoms): 19 s (294 k-points) and 51 s (648 k-points) on 16 vCPUs (Intel Xeon).", "r²SCAN+rVV10 single point (12 atoms, 294 k-points): 34 s on 16 vCPUs (Intel Xeon).", "Together these used 28 vCPU-minutes."]}}